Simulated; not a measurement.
{"formula": "Zn2Sn2Sb3P", "space_group": "C2", "property": "Seebeck coefficient against doping and temperature", "of": {"carriers": "electrons"}, "method": {"name": "Boltzmann equation at a constant relaxation time, on r²SCAN's bands with spin–orbit coupling and without rVV10", "program": "The DFT code and BoltzTraP2 26.3.1", "known_error": "In our tests on 18 doped crystals with gaps under 1 eV in r²SCAN, it missed 76 measured coefficients by 24 μV/K in the median, and nine in ten by under 100."}, "notes": ["The undoped values hang on the gap, and the coefficient above all on the assumption that electrons and holes have the same relaxation time. At 300 K they hold only for a perfect crystal, since a real one's defects can outnumber so few carriers.", "Each mass is that of one parabolic band with as many electrons and the same conductivity or Seebeck coefficient. Those are of the electrons alone, and count the undoped crystal's own among them.", "The values without an axis are for grains of all orientations side by side. In so low a symmetry the axes are the conductivity's principal ones, which are found anew at each doping and temperature.", "While one sign of carrier conducts, the coefficient depends on how the relaxation time changes with energy, and not on its length. The second set of values has scattering in proportion to the density of states, which in doped crystals missed measurements by more, nearly always falling short, and sometimes had the wrong sign.", "Doping only moves the Fermi level in the static crystal's bands, which is crude at 10²¹ per cm³. Phonon drag and polarons are left out, and whether the crystal can be so doped or so heated isn't calculated.", "The remaining notes are on the crystal's structure and ground state.", "The ground state's two gaps alone don't show whether spin–orbit coupling has inverted the bands.", "With spin–orbit coupling a gap in r²SCAN+rVV10 is usually too narrow, unless the bands are inverted, so it needn't be nearer the real one than the gap without."], "caution": "Some of these results are doubtful; see the notes after them.", "values": {"net_doping_per_cm3": [1e+18, 1e+19, 1e+20, 1e+21], "seebeck_coefficient_microvolt_per_K": {"300 K": [-317, -153, -58, null], "600 K": [-190, -244, -120, null], "900 K": [-102, -210, -179, -93]}, "seebeck_coefficient_with_scattering_by_density_of_states_microvolt_per_K": {"300 K": [-170, -68, -14, null], "600 K": [-149, -136, -34, null], "900 K": [-93, -128, -62, 8]}, "seebeck_coefficient_by_axis_microvolt_per_K": {"best conducting": {"300 K": [-319, -153, -57, null], "600 K": [-137, -239, -118, null], "900 K": [-61, -184, -176, -95]}, "second": {"300 K": [-314, -152, -59, null], "600 K": [-212, -246, -122, null], "900 K": [-119, -220, -183, -97]}, "third": {"300 K": [-318, -152, -59, null], "600 K": [-264, -248, -121, null], "900 K": [-162, -240, -179, -82]}}, "conductivity_over_relaxation_time_1e18_per_ohm_m_s": {"300 K": [0.21, 1.8, 13, null], "600 K": [0.42, 1.6, 13, null], "900 K": [1.5, 2.1, 12, 74]}, "conductivity_over_relaxation_time_by_axis_1e18_per_ohm_m_s": {"best conducting": {"300 K": [0.26, 2.3, 17, null], "600 K": [0.57, 2.0, 16, null], "900 K": [2.1, 2.6, 14, 89]}, "second": {"300 K": [0.21, 1.8, 14, null], "600 K": [0.41, 1.6, 13, null], "900 K": [1.5, 2.1, 12, 80]}, "third": {"300 K": [0.16, 1.4, 10, null], "600 K": [0.28, 1.2, 9.5, null], "900 K": [1.0, 1.5, 8.7, 53]}}, "undoped_seebeck_coefficient_microvolt_per_K": {"300 K": -123, "600 K": -99, "900 K": -84}, "undoped_seebeck_coefficient_with_scattering_by_density_of_states_microvolt_per_K": {"300 K": -194, "600 K": -108, "900 K": -85}, "undoped_seebeck_coefficient_by_axis_microvolt_per_K": {"best conducting": {"300 K": 9, "600 K": -34, "900 K": -42}, "second": {"300 K": -197, "600 K": -128, "900 K": -100}, "third": {"300 K": -357, "600 K": -203, "900 K": -146}}, "undoped_conductivity_over_relaxation_time_1e18_per_ohm_m_s": {"300 K": 0.015, "600 K": 0.37, "900 K": 1.5}, "undoped_conductivity_over_relaxation_time_by_axis_1e18_per_ohm_m_s": {"best conducting": {"300 K": 0.022, "600 K": 0.53, "900 K": 2.0}, "second": {"300 K": 0.013, "600 K": 0.35, "900 K": 1.5}, "third": {"300 K": 0.0081, "600 K": 0.23, "900 K": 0.98}}, "undoped_carriers_of_each_sign_per_cm3": {"300 K": 4.1e+16, "600 K": 1.4e+18, "900 K": 7e+18}, "fermi_level_above_the_conduction_band_bottom_eV": {"300 K": [-0.01, 0.06, 0.23, null], "600 K": [-0.07, 0.02, 0.2, null], "900 K": [-0.08, -0.03, 0.16, 0.48]}, "conductivity_mass_in_electron_masses": {"300 K": [0.14, 0.15, 0.21, null], "600 K": [0.17, 0.18, 0.22, null], "900 K": [0.21, 0.21, 0.25, 0.38]}, "seebeck_mass_in_electron_masses": {"300 K": [0.25, 0.29, 0.42, null], "600 K": [0.33, 0.35, 0.49, null], "900 K": [0.45, 0.46, 0.58, 1.1]}, "highest_power_factor_over_relaxation_time_1e10_W_per_m_K2_s": {"300 K": 11, "600 K": 36, "900 K": 64}, "doping_at_that_power_factor_per_cm3": {"300 K": 8e+20, "600 K": 9e+20, "900 K": 8e+20}, "seebeck_coefficient_at_that_power_factor_microvolt_per_K": {"300 K": -39, "600 K": -71, "900 K": -100}, "with_a_coefficient_of_at_least_100_microvolt_per_K": {"highest_power_factor_over_relaxation_time_1e10_W_per_m_K2_s": {"300 K": 4.4, "600 K": 23}, "doping_at_that_power_factor_per_cm3": {"300 K": 2e+19, "600 K": 2e+20}, "seebeck_coefficient_at_that_power_factor_microvolt_per_K": {"300 K": -112, "600 K": -100}}, "gap_of_these_bands_eV": 0.2}, "structure": {"cell": {"a": 13.663, "b": 6.126, "c": 6.108, "beta": 116.38}, "sites": [["Zn", "4c", 0.1148, 0, 0.8399], ["Sn", "4c", 0.1212, 0.4611, 0.3856], ["Sb", "2a", 0, 0.7525, 0], ["Sb", "4c", 0.2494, 0.7282, 0.7824], ["P", "2b", 0, 0.2131, 0.5]], "relaxed_in": "r²SCAN+rVV10", "starting_structure": "a calculated one from the Open Quantum Materials Database"}, "ground_state": {"method": "r²SCAN+rVV10", "program": "dft", "energy_above_hull_meV_per_atom": 21, "magnetic_order": "none"}, "notes_on_the_results": {"notes": ["The undoped crystal's own electrons and holes change the coefficient by 10 μV/K or more up to 10¹⁸ per cm³ at 600 K and up to 10¹⁹ at 900 K, and the second set's often at heavier doping and lower temperature too. Those values hang on the gap, and on giving electrons and holes the same relaxation time. r²SCAN usually makes a gap too narrow. HSE06 gives these bands a gap of 0.55 eV.", "The bands have a gap of 0.20 eV, against a gap of 0.33 eV without spin–orbit coupling.", "Within 0.3 eV of their bottom, the conduction bands have minima at Γ (one valley) and at the zone-boundary point k = (0.5, 0.5, −0.5) (2 valleys, 0.03 eV higher). Here k is in the reciprocal axes of the conventional cell. Valleys with a barrier of under 15 meV between them count as one. Where two bands cross, the interpolation can make the crossing look like a valley.", "The sums count the calculated bands' states within 1.2 eV of the band edges, with BoltzTraP2's limit on the Fermi function's argument (fd._FD_XMAX) set to 60. For the second set, our script finds the mean squared velocity at each energy in bins of 0.005 meV, on up to eight randomly shifted k-meshes.", "BoltzTraP2 interpolated the bands from 644 k-points that symmetry leaves distinct, and misses further points near the edges by about 2 meV. As a check, the sums were repeated with those further points in the interpolation, and on a coarser mesh of the interpolated bands, each time with other random shifts. That changes the given tables of Seebeck coefficients and conductivities by 7% or less, with a coefficient's size taken as at least 86 μV/K and at most 500.", "A null Seebeck coefficient at one doping is where the Fermi level would lie over 0.5 eV beyond the gap, which wasn't calculated.", "The highest power factor is sought among the dopings of 10¹⁷ to 10²¹ per cm³ that give the coefficient the carriers' own sign, and leave the Fermi level within 0.5 eV of the gap. At 300 K it is still rising at one of those limits. At 300 and 600 K its coefficient is under 100 μV/K in size, so the carriers' own conduction of heat would leave a poor thermoelectric.", "The remaining notes are on the crystal's structure and ground state.", "In r²SCAN+rVV10, a gap as narrow as this crystal's is often half the real one, or less."]}, "run_times": {"this_property": ["r²SCAN single point, 2 runs (8 atoms): 11 s (36 k-points) and 37 s (200 k-points) on 4 vCPUs (Intel Xeon).", "r²SCAN single point with band energies, 3 runs (8 atoms, 96 k-points): from 8 s (bands at 5 k-points) to 37 s (bands at 185 k-points) on 4 vCPUs (Intel Xeon 6975P-C), summing to 60 s.", "r²SCAN+SOC single point with band energies, 4 runs (8 atoms, 75 k-points): from 35 s (bands at 58 k-points) to 2.1 min (bands at 267 k-points) on 16 vCPUs (AMD EPYC), summing to 4.9 min.", "BoltzTraP2, band interpolation and Boltzmann transport, 3 runs (8 atoms, 14 bands): from 72 s (680 irreducible k-points) to 1.7 min (644 irreducible k-points) on 4 vCPUs (Intel Xeon), summing to 4.2 min.", "BoltzTraP2, band interpolation and search for valleys (8 atoms, 14 bands, 644 irreducible k-points): 35 s on 4 vCPUs (AMD EPYC).", "Together these used 1.8 vCPU-hours."]}}